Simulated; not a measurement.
{"formula": "NaTmP2O7", "space_group": "C2", "property": "relaxed structure and formation energy", "method": {"name": "r²SCAN", "program": "our DFT code", "known_error": "On compounds of trivalent lanthanides with 4f in the core in our tests, it missed measured volumes by 1.5% and five formation enthalpies by 0.1 eV per atom on average. Its competing phases and elements may have used any of our builds. Put on one zero, their energies agreed within 0.13 meV per atom in nine of ten, but about one magnetic run in fifty ended in another state."}, "notes": ["A learned potential took the relaxation's first steps, and DFT finished it. No distortion of lower symmetry was looked for, except any that an order of spins or orbitals brings, so the crystal may be unstable against one.", "The hull is built from a list of measured and predicted phases of these elements, in the same method. Most of those were relaxed by a learned potential and then loosely by DFT, which in a few left the potential's cell as it was.", "A label such as O1 counts that element's sites, in the structure's order.", "The formation energy is relative to bcc Na, hcp Tm (taken without spin, though weak 5d moments would lower that metal by about 25 meV per atom in r²SCAN with 4f frozen), black P (measured enthalpies usually start from red P or else from white P, which lies higher) and O₂ molecules.", "Our list of phases has no other structure of this formula, so none was compared.", "Tm is calculated as trivalent, with its 4f electrons held in the core, so their moment and levels are left out. Its PAW file is pslibrary's, regenerated with an added f projector that was set by agreement with VASP.", "Holding 4f in the core leaves false steps in formation energy from one lanthanide to the next. In our tests against measurement, and relative to La₂O₃, the sesquioxides in plain r²SCAN are bound too weakly by 0.4 eV for each Pr, 0.25 for Nd and 0.1 for Sm, and too strongly by up to 0.1 for Tb to Er and 0.2 for Tm. Gd's and Lu's, with 4f in the valence, are 0.15 and 0.2 too weak on that scale. The steps are smaller in alloys. The energy above the hull mostly cancels these steps. A frozen 4f shell overstates the lanthanides' contraction. In our r²SCAN tests against measured cells, insulators' volumes were typically 2% too large with Pr or Nd and 1 to 2% too small with Dy to Tm, against 0.5% too large with Y, La or Lu. Tm's empty 4f level may really lie below the conduction band, and narrow the gap.", "The gap in r²SCAN is usually too narrow, unless a real 4f level lies inside it."], "values": {"formation_energy_eV_per_atom": -2.902, "energy_above_hull_meV_per_atom": 18, "band_gap_eV": 6.2, "gap_is_direct": false, "least_direct_gap_eV": 6.46, "density_g_per_cm3": 4.36, "volume_Å3_per_atom": 12.67, "magnetic_order_without_4f_moments": "none", "dimensions_of_bonding": 3, "is_polar": true, "nearest_neighbours_Å": {"P–O": 1.51, "Tm–O": 2.18, "Na–O": 2.32}, "neighbours": {"Na": "8 O (4 at 2.32 to 2.36 and 4 at 2.86 to 3.08 Å) [4 more O at 3.68 to 3.78 Å]", "Tm": "6 O (2 at 2.18, 2 at 2.20 and 2 at 2.23 Å) [TmO₆ octahedron, angles 82 to 104°]", "P": "4 O (1 at 1.51, 2 at 1.52 and 1 at 1.61 Å)", "O1": "2 P at 1.61 Å (141° apart) and 2 Na at 3.08 Å", "O2 and O4": "1 P at 1.52 Å, 1 Tm at 2.20 to 2.23 Å and 1 Na at 2.32 to 2.36 Å", "O3": "1 P at 1.51 Å, 1 Tm at 2.18 Å and 1 Na at 2.86 Å"}, "shortest_distances_of_other_pairs_Å": {"Na–P": 3.34, "Na–Tm": 3.38}, "lowest_mixture_of_other_formulas": [{"formula": "TmPO4", "space_group": "I4_1/amd", "share_of_atoms": 0.545, "formation_energy_eV_per_atom": -3.347, "structure_is_from": "the Materials Project"}, {"formula": "NaPO3", "space_group": "P-1", "share_of_atoms": 0.455, "formation_energy_eV_per_atom": -2.407, "structure_is_from": "the Materials Project"}], "energy_above_that_mixture_meV_per_atom": 18}, "structure": {"cell": {"a": 6.874, "b": 8.813, "c": 4.696, "beta": 101.51}, "sites": [["Na", "2a", 0, 0, 0], ["Tm", "2a", 0, 0.6162, 0], ["P", "4c", 0.2033, 0.2874, 0.4182], ["O", "2b", 0, 0.2269, 0.5], ["O", "4c", 0.1473, 0.7979, 0.2972], ["O", "4c", 0.1673, 0.439, 0.265], ["O", "4c", 0.2479, 0.6622, 0.7799]], "relaxed_in": "r²SCAN", "before_relaxation": {"source": "a calculated one from the Alexandria database", "space_group": "C2", "cell": {"a": 6.956, "b": 8.903, "c": 4.739, "beta": 101.54}, "sites": [["Na", "2a", 0, 0, 0], ["Tm", "2a", 0, 0.6164, 0], ["P", "4c", 0.2021, 0.2869, 0.4181], ["O", "2b", 0, 0.2249, 0.5], ["O", "4c", 0.1483, 0.7968, 0.2981], ["O", "4c", 0.1642, 0.4385, 0.2662], ["O", "4c", 0.2483, 0.6629, 0.7812]]}}, "notes_on_the_results": {"notes": ["Through its 8 O, Na shares edges with 3 Tm and 2 P, and corners with 2 Na and 6 P. Through its 6 O, Tm shares edges with 3 Na, and corners with 6 P. Through its 4 O, P shares an edge with 1 Na, and corners with 3 Na, 3 Tm and 1 P (P–O–P 141°).", "No moments survive from a start with parallel spins.", "The band gap is indirect, from the zone-boundary point k = (0, 0, 0.5) to Γ. The least direct gap lies at Γ. Here k is in the reciprocal axes of the conventional cell."]}, "run_times": {"relaxation_and_ground_state": ["The learned potential PET-OMat, first guess at the structure, which DFT may not use (11 atoms): 12 s on 4 vCPUs (AMD EPYC).", "Our DFT code, r²SCAN single point, 2 runs (11 atoms): 10 s (75 k-points, spin-polarised) and 17 s (288 k-points) on 4 vCPUs (Intel Xeon).", "Our DFT code, r²SCAN relaxation (11 atoms, 75 k-points, 7 steps): 25 s on 4 vCPUs (Intel Xeon).", "Our DFT code, r²SCAN single point with band energies, 2 runs (11 atoms, 75 k-points): 13 s (bands at 10 k-points) and 29 s (bands at 114 k-points) on 4 vCPUs (Intel Xeon).", "Together these used 7.1 vCPU-minutes."]}}